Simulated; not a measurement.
{"formula": "Zn2CrV3O8", "space_group": "R-3", "property": "electric field gradients and quadrupole couplings", "method": {"name": "r²SCAN+U (U = 1 eV on Cr and 1 eV on V)", "program": "dft", "known_error": "In our tests on 74 crystals, none a known magnet or with a U, 83 quadrupole couplings lay typically 10% from the measured ones, but small ones can be far off, and in four salts with nearly degenerate d orbitals Fe's Mössbauer splittings were mostly 1.6 to 3 times too large."}, "notes": ["The gradients are for atoms at rest. Vzz is the tensor's principal value of largest size. A coupling is the size of eQVzz/h, for the isotope's tabulated quadrupole moment Q (Stone, IAEA, INDC(NDS)-0833, 2021). A site's number counts its element's sites in the structure's order.", "The gradients are those of the magnetic state, whose order, uneven filling of the orbitals or slight distortion can give a site a gradient or an asymmetry that the structure's symmetry forbids. Where it makes a site's atoms differ, the largest is given. An NQR line leaves out the hyperfine field of that order, which would split it.", "The remaining notes are on the crystal's structure and ground state.", "In our tests on oxides, the gap in r²SCAN with a U missed measured ones by 0.5 eV on average, and was about as often too wide as too narrow.", "r²SCAN+U can choose the wrong magnetic order, or give one to a crystal that really has none.", "With a U, an order of the d orbitals can distort a crystal far more than it really does."], "caution": "The crystal's structure or ground state is in some doubt; see the notes after the results.", "values": {"sites": {"Zn": {"Vzz_1e21_V_per_m2": 1.1, "asymmetry": 0.0, "isotope": "67Zn", "quadrupole_coupling_size_MHz": 3.26, "highest_NQR_line_MHz": 0.978}, "Cr": {"Vzz_1e21_V_per_m2": 0.094, "asymmetry": 0.0, "isotope": "53Cr", "quadrupole_coupling_size_MHz": 0.342, "highest_NQR_line_MHz": 0.171}, "V": {"Vzz_1e21_V_per_m2": -7.53, "asymmetry": 0.35, "Vzz_axis": "at 73° to its shortest bond (to O)", "isotope": "51V", "quadrupole_coupling_size_MHz": 9.47, "highest_NQR_line_MHz": 2.0}, "O1": {"Vzz_1e21_V_per_m2": 1.81, "asymmetry": 0.0, "isotope": "17O", "quadrupole_coupling_size_MHz": 1.12, "highest_NQR_line_MHz": 0.335}, "O2": {"Vzz_1e21_V_per_m2": 2.4, "asymmetry": 0.72, "isotope": "17O", "quadrupole_coupling_size_MHz": 1.49, "highest_NQR_line_MHz": 0.412}}}, "structure": {"cell": {"a": 5.936, "c": 14.521}, "sites": [["Zn", "6c", 0, 0, 0.3749], ["Cr", "3a", 0, 0, 0], ["V", "9d", 0.5, 0, 0.5], ["O", "6c", 0, 0, 0.2388], ["O", "18f", 0.0279, 0.5061, 0.7517]], "relaxed_in": "r²SCAN+U (U = 1 eV on Cr and 1 eV on V)", "starting_structure": "a guess, made by putting other elements into another crystal's structure, and relaxing or resizing it with learned potentials"}, "ground_state": {"method": "r²SCAN+U", "program": "dft", "energy_above_hull_meV_per_atom": 2, "magnetic_order": "ferrimagnetic"}, "notes_on_the_results": {"notes": ["By Löwdin's projections, V's d orbitals hold 3.29 electrons, and dxy + dx²−y² − (dxz + dyz)/2 − dz² is −0.56, with z along the axis of Vzz. These counts move charge from anions to cations, so they compare only between sites with like neighbours, and to about 0.03 electron. A positive imbalance makes Vzz more positive, but uneven p orbitals, which aren't counted, often outweigh it.", "The remaining notes are on the crystal's structure and ground state.", "The crystal's structure is within 0.1 Å of space group R-3m.", "The crystal's relaxation began in space group R-3m with 14 atoms in the primitive cell, and didn't keep that symmetry.", "The electrons with a U may settle in several states, and this is the lowest that a search found in this cell."]}, "run_times": {"this_property": ["r²SCAN+U single point with electric field gradients (14 atoms, 7×7×7 k-mesh, spin-polarised): 22 s on 16 vCPUs (AMD EPYC).", "r²SCAN+U single point (14 atoms, 7×7×7 k-mesh, spin-polarised): 23 s on 16 vCPUs (AMD EPYC).", "Together these used 12 vCPU-minutes."]}}